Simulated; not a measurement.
{"film": "amorphous In–Ga–Zn oxide (In:Ga:Zn = 2:1:2)", "defect": "one added H", "method": "Plane-wave PAW DFT in VASP 6.6.1, with the potentials In_d, Ga_d_GW, Zn, O and H, at 450 eV, in a periodic amorphous cell of about 72 metal atoms, made self-consistent at the one k-point (¼, ¼, ¼). Each run begins with a rough one in PBEsol, which in a charged cell gives a BRMIX warning, as it starts from neutral atoms. Every run is a single point at a structure that r²SCAN relaxed in our DFT code, in a cell that a learned potential had quenched. A defect's structure is a minimum from a search about one site. It needn't be the lowest there, nor its charge the stable one. The cell has one defect for about 100 O, and a uniform background cancels any charge. Its O are matched to the perfect film's by the least movement, which also names any vacant site, and a distance from the defect is from the nearest of that site and its H. r²SCAN and LAK are meta-GGAs, and HSE06 is a screened hybrid. A quadrupole coupling, as NMR sees it, is C_Q = eQV_zz/h, where V_zz is the largest principal value in size of the electric field gradient at the nucleus, with the atoms at rest and no spin. η is that tensor's asymmetry, from 0 to 1, and near 1 the sign of C_Q means little. Q is 2.85783 for ²H, −25.58 for ¹⁷O, 772 for ¹¹⁵In, 107 for ⁷¹Ga and 122 for ⁶⁷Zn, in mb (Pyykkö, Mol. Phys. 116, 1328, 2018), the last good to 8%. The cores are frozen, so their polarisation is left out. The atoms described are any H, any hydroxyl's O, the nearest metal to any H on metal and, where electrons are trapped, the nearby metal or pair of metals whose spheres gain most s electrons in r²SCAN. Beside an H, those must also match the metals that hold the electrons in our DFT code. If that leaves no O or no metal, the most changed one is added, which is that within 4 Å whose 1s level the defect moves most, up or down. In, Ga and Zn count as bonded to O within 2.65, 2.35 and 2.5 Å, and to H within 2.45, 2.2 and 2.25, and H to O within 1.3.", "film's_making": "The film is modelled by 7 cubic, periodic and stoichiometric cells of 161 atoms, with no surface and no hydrogen of their own. A learned potential cooled each from a melt, at 10 K/ps from 1,900 to 700 K, at no pressure. 1 more of this film's cells was dropped for beginning to crystallise. r²SCAN relaxed the cells to zero pressure, though a cube keeps a shear stress of about 1 GPa, and aged them: it put a vacancy (neutral, and +2) or a proton at each O, or a hydride beside each metal atom, relaxed, undid that and relaxed again, and kept any form that was over 0.04 eV lower with no O–O or metal–metal bond. A wider search can still find lower ones. A sputtered or ALD film isn't made so, and its structure may differ.", "known_errors": "Against PySCF's r²SCAN with all electrons in 11 small molecules, the gradients at In, Ga and Zn were on average 10 to 12% too small with the usual potentials, and 2 to 4% with semicore ones, which free the next s and p shells. With either they were about 4% too small at O, and 3% too large at H. In four cells of amorphous InGaZnO₄, semicore potentials raised In's by 10%, Ga's by 9% and Zn's by 4%. No value here is corrected for that. In five defects' cells with the usual potentials, a cutoff of 600 eV or four k-points moved an element's in r²SCAN by under 1% on average. No larger cell was tried, and no second code has repeated a film.", "lab_check": "Against seven measured couplings of Zn, Ga and O in crystalline oxides and hydroxides, r²SCAN's median miss was 20%, which misses our bar of 15%, LAK's 20% and HSE06's 18%. r²SCAN's were 20 to 26% too small at three Ga, 43% at the one Zn, and up to 17% too large at three O. With semicore potentials, which we tried afterwards, its median miss was 18%. We found none at In or H, or in a film.", "series": "Quadrupole couplings: added H atoms in amorphous In–Ga–Zn oxide (In:Ga:Zn = 2:1:2)", "cell": {"name": "cell 4, site 117", "atoms_with_no_defect": "In28 Ga14 Zn28 O91", "side_Å": 12.72, "film's_density_g/cm³": 6.03}, "charge": "−1", "hydrogen_is": "H on metal", "atoms_within_4_Å_of_the_defect_or_described_below,_by_their_numbers_in_this_cell,_xyz_in_Å": "H 161: 0.00 0.00 0.00; In 0: 0.38 1.73 0.56; In 18: -0.38 -1.34 -1.38; O 90: -1.86 1.81 0.44; O 117: -0.73 -2.58 0.41; O 115: 0.42 -0.18 -2.89; O 156: 1.83 -2.04 -1.12; O 114: 2.32 1.32 1.28; Zn 42: -2.76 0.91 -0.98; O 100: 0.74 2.64 -1.40; O 81: -2.30 -0.55 -2.17; Zn 49: 0.39 -2.51 2.11; O 79: 1.88 -1.37 2.51; O 126: -0.49 2.18 2.60; Zn 43: 0.16 1.76 -3.02; Zn 56: -2.42 1.61 2.28; In 4: 3.06 -2.24 0.58; Zn 44: 2.54 0.44 2.99", "about_this_form": ["This form came from a search for H on metal, which usually isn't the lowest at this charge: in r²SCAN a hydroxyl beside a metal–metal bond is often lower.", "The film doesn't go back once this defect is undone, so its changes include a lasting rearrangement."], "nuclei": [{"nucleus": "²H of atom 161", "is": "an H on metal", "neighbours_(and_how_many_O_each_metal_has)": "In at 1.86 Å (5 O), In at 1.96 Å (5 O); nearest O at 2.63 and 2.71 Å", "C_Q_MHz": {"r²SCAN": 0.067, "LAK": 0.069, "HSE06": 0.069}, "η": {"r²SCAN": 0.07, "LAK": 0.07, "HSE06": 0.08}}, {"nucleus": "¹⁷O of atom 117", "is": "the most changed O within 4 Å", "neighbours_(and_how_many_O_each_metal_has)": "Zn at 1.97 Å (4 O), Zn at 2.03 Å (4 O), In at 2.20 Å (5 O), In at 2.23 Å (6 O)", "from_the_defect_Å": 2.71, "in_the_perfect_film": "Zn at 2.03 Å (4 O), Zn at 2.08 Å (4 O), In at 2.11 Å (5 O), In at 2.25 Å (6 O)", "moved_from_there_Å": 0.11, "in_the_perfect_film_in_r²SCAN": {"C_Q_MHz": 3.27, "η": 0.93}, "C_Q_MHz": {"r²SCAN": -2.85, "LAK": -2.62, "HSE06": -3.04}, "η": {"r²SCAN": 0.4, "LAK": 0.4, "HSE06": 0.42}}, {"nucleus": "¹¹⁵In of atom 0", "is": "the nearest metal to an H on metal", "neighbours": "O at 2.11, 2.19, 2.24, 2.26 and 2.27 Å; H at 1.86 Å; nearest metal In at 3.26 Å", "from_the_defect_Å": 1.86, "in_the_perfect_film": "O at 2.05, 2.10, 2.15, 2.27 and 2.27 Å; nearest metal Zn at 3.21 Å", "moved_from_there_Å": 0.03, "in_the_perfect_film_in_r²SCAN": {"C_Q_MHz": 251, "η": 0.85}, "C_Q_MHz": {"r²SCAN": 119, "LAK": 118, "HSE06": 124}, "η": {"r²SCAN": 0.9, "LAK": 0.9, "HSE06": 0.91}}], "other_atoms_within_4_Å": {"columns": "the atom (and its neighbours), its distance from the defect in Å, C_Q in MHz in the perfect film in r²SCAN, the same here in r²SCAN, LAK and HSE06, and η here in r²SCAN", "rows": ["In 18 (5 O and 1 H, was 5 O) 1.96 -210 187 185 194 0.64", "O 90 (InGaZn2, was InZn2) 2.63 4.16 1.28 -1.32 1.29 1.00", "O 115 (In2Zn) 2.92 4.29 3.80 3.50 4.02 0.76", "O 156 (In3Zn) 2.96 3.75 2.91 2.73 3.00 0.92", "O 114 (In2Zn) 2.96 5.87 5.50 5.13 5.74 0.35", "Zn 42 (4 O) 3.07 22.0 -22.8 -23.1 -24.0 0.29", "O 100 (In3Zn) 3.08 -1.74 -1.71 -1.59 -1.84 0.50", "O 81 (In2GaZn) 3.21 1.30 -1.78 -1.71 -1.87 0.61", "Zn 49 (4 O) 3.30 -24.9 24.0 24.5 24.6 0.86", "O 79 (InZn3) 3.42 -2.79 -2.62 -2.45 -2.68 0.86", "O 126 (In3Zn) 3.43 -3.11 -2.60 -2.45 -2.80 0.68", "Zn 43 (4 O) 3.50 -24.6 -22.8 -22.8 -23.9 0.79", "Zn 56 (4 O) 3.69 -24.8 34.4 35.0 35.0 0.77", "In 4 (6 O) 3.83 337 311 308 326 0.75", "Zn 44 (4 O) 3.95 -14.1 16.9 17.1 17.1 0.96"]}, "run_times": ["r²SCAN ground state, with core levels and field gradients, in VASP, 2 runs (161 to 162 atoms): 682 to 863 s each on 16 vCPUs (AMD EPYC, Intel Xeon).", "LAK ground state, with core levels and field gradients, in VASP (162 atoms): 579 s on 16 vCPUs (Intel Xeon).", "HSE06 ground state, with core levels and field gradients, in VASP (162 atoms): 2,788 s on 16 vCPUs (AMD EPYC)."]}